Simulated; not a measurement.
{"formula": "Y2B5", "space_group": "P2_1/c", "property": "relaxed structure and formation energy", "method": {"name": "r²SCAN", "program": "dft", "known_error": "On alloys and other crystals with few anions or none in our tests, it missed measured formation enthalpies by 0.05 eV per atom and volumes by 1.5% on average. Its competing phases and elements may have used one too. Put on one zero, their energies agreed within 0.13 meV per atom in nine of ten, but about one magnetic run in fifty ended in another state."}, "notes": ["A learned potential took the relaxation's first steps, and DFT finished it. No distortion of lower symmetry was looked for, except any that an order of spins or orbitals brings, so the crystal may be unstable against one.", "The hull is built from a list of measured and predicted phases of these elements, in the same method. Most of those were relaxed by a learned potential and then loosely by DFT, which in a few left the potential's cell as it was.", "In our tests the cohesive energies of 22 transition metals missed by 0.4 eV per atom on average, and a compound carries its elements' errors in proportion.", "The states at the Fermi level are averaged over about 0.1 eV.", "A label such as Y1 counts that element's sites, in the structure's order."], "structure": {"cell": {"a": 7.09, "b": 7.105, "c": 7.13, "beta": 103.27}, "sites": [["Y", "4e", 0.2312, 0.1922, 0.1255], ["Y", "4e", 0.2415, 0.6853, 0.2532], ["B", "4e", 0.0742, 0.5103, 0.9248], ["B", "4e", 0.3141, 0.5018, 0.9592], ["B", "4e", 0.4964, 0.1733, 0.4605], ["B", "4e", 0.4965, 0.5383, 0.8262], ["B", "4e", 0.5015, 0.0898, 0.9105]], "relaxed_in": "r²SCAN", "before_relaxation": {"source": "a guess, made by putting other elements into another crystal's structure, and relaxing or resizing it with learned potentials", "space_group": "P2_1/c", "cell": {"a": 7.033, "b": 7.101, "c": 7.118, "beta": 103.3}, "sites": [["Y", "4e", 0.2185, 0.1867, 0.119], ["Y", "4e", 0.2393, 0.6877, 0.2513], ["B", "4e", 0.0705, 0.5152, 0.921], ["B", "4e", 0.3129, 0.5031, 0.9572], ["B", "4e", 0.4939, 0.1744, 0.459], ["B", "4e", 0.4978, 0.5385, 0.8262], ["B", "4e", 0.499, 0.0896, 0.9098]]}}, "values": {"formation_energy_eV_per_atom": -0.668, "energy_above_hull_meV_per_atom": 0, "cohesive_energy_eV_per_atom": 6.27, "band_gap_eV": 0.0, "states_at_fermi_level_per_eV_per_atom": 0.18, "unenhanced_sommerfeld_coefficient_mJ_per_K2_per_mol_of_atoms": 0.43, "density_g_per_cm3": 4.41, "volume_Å3_per_atom": 12.49, "magnetic_order": "none", "dimensions_of_bonding": 3, "is_polar": false, "nearest_neighbours_Å": {"B–B": 1.66, "Y–B": 2.6}, "neighbours": {"Y1": "12 B at 2.62 to 2.99 Å and 8 Y at 3.62 to 3.89 Å", "Y2": "12 B at 2.60 to 2.87 Å and 8 Y at 3.62 to 3.89 Å", "B1": "2 B at 1.66 and 1.67 Å (132° apart) and 6 Y at 2.68 to 2.99 Å", "B2, B3 and B4": "5 B at 1.66 to 1.81 Å and 4 Y at 2.60 to 2.70 Å", "B5": "3 B (1 at 1.72, 1 at 1.73 and 1 at 1.81 Å) and 6 Y at 2.74 to 2.90 Å"}, "lowest_mixture_of_other_formulas": [{"formula": "YB2", "space_group": "P6/mmm", "share_of_atoms": 0.643, "formation_energy_eV_per_atom": -0.629, "structure_is_from": "the Materials Project"}, {"formula": "YB4", "space_group": "P4/mbm", "share_of_atoms": 0.357, "formation_energy_eV_per_atom": -0.66, "structure_is_from": "the Materials Project"}], "energy_above_that_mixture_meV_per_atom": -28}, "notes_on_the_results": {"notes": ["The formation energy is relative to hcp Y (ferromagnetic in r²SCAN, unlike the real metal; the moments lower it by about 40 meV per atom) and α-rhombohedral B.", "Another structure of this formula, one built by analogy with a form of Nd₂B₅, in space group C2/c, lies 11 meV per atom above the crystal.", "The relaxed crystal is itself among the listed phases, one built by analogy with a form of Gd₂B₅.", "No moments survive from a start with parallel spins."]}, "run_times": {"relaxation_and_ground_state": ["The learned potential PET-MAD, first guess at the structure, which DFT may not use (28 atoms): 16 s on 4 vCPUs (AMD EPYC).", "r²SCAN single point, 4 runs (28 atoms): from 7 s (96 k-points, light settings) to 17 s (240 k-points) on 16 vCPUs (AMD EPYC), summing to 49 s.", "r²SCAN relaxation (28 atoms, 126 k-points, 7 steps): 22 s on 16 vCPUs (AMD EPYC).", "r²SCAN single point with band energies (28 atoms, 144 k-points, bands at 199 k-points): 21 s on 16 vCPUs (AMD EPYC).", "Together these used 26 vCPU-minutes."]}}